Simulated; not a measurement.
{"formula": "SrSeO3", "space_group": "P2_1/m", "property": "point defect", "of": {"defect": "interstitial H"}, "method": {"name": "HSE06 supercell at one k-point, with the atoms held where r²SCAN left them after a search in PBEsol, and corrected for its size", "program": "VASP 6.6.1, with our DFT code for the band gap and the permittivities, and pydefect 0.10.1 for the correction", "known_error": "This sort of defect wasn't checked systematically, but donors' levels deeper than 0.1 eV were 0.3 eV from measured ones on average, and anion vacancies' 0.5 eV."}, "notes": ["Charges from +1 to −1 were calculated, in a supercell of 60 atoms whose images lie 10.5 Å apart. There, at one mean-value k-point, away from Γ, VASP relaxed twelve defect structures with PBEsol, and then, with r²SCAN, the best at each charge that the defect held. A relaxation stops, often at its first step in the second functional, once it is predicted to gain under 4 meV more in the first or 8 meV in the second, and that gain is counted. One that runs out of steps may have up to 50 meV left. The size correction (after Kumagai and Oba) uses a static permittivity of 7.7 to 18.5 by axis.", "Only its likeliest places were calculated, so a lower one may have been missed. Only the nearest neighbours are listed, so longer bonds may be left out.", "The remaining notes are on the crystal's structure and ground state.", "The gap in r²SCAN is typically 20 to 30% too narrow, by our tests."], "caution": "Some of these results are doubtful; see the notes after them.", "structure": {"cell": {"a": 4.469, "b": 5.476, "c": 6.55, "beta": 107.23}, "sites": [["Sr", "2e", 0.1563, 0.25, 0.2997], ["Se", "2e", 0.4326, 0.25, 0.8422], ["O", "2e", 0.8275, 0.25, 0.8899], ["O", "4f", 0.3222, 0.0103, 0.6708]], "relaxed_in": "r²SCAN", "starting_structure": "a measured one from the Crystallography Open Database"}, "values": {"host_band_gap_eV": 5.15, "stable_charges": [1, -1], "transition_levels": [{"charges": "+1/-1", "above_valence_band_eV": 3.22, "below_conduction_band_eV": 1.93}]}, "ground_state": {"method": "r²SCAN", "program": "our DFT code", "energy_above_hull_meV_per_atom": 0, "magnetic_order": "none"}, "notes_on_the_results": {"notes": ["VASP then ran HSE06 on four of the defect's structures and on the perfect cell, with the atoms held. Those are the states that were stable in r²SCAN or might become so, and the hybrid hasn't tested any other charge. The valence-band top is the perfect cell's highest level, moved by r²SCAN's step from its k-point to the true top, and the gap of 5.1 eV is HSE06's by our DFT code.", "As the Fermi level rises through the gap, the defect's charge goes from +1 to −1. (+1/−1) lies 3.22 eV above the valence-band top and 1.93 eV below the conduction-band bottom. It takes more than one electron at once (negative U), and there the charge 0 lies 0.24 eV higher.", "Counting from the valence-band top, the study from r²SCAN's energies, in the same gap, has (+1/−1) at 3.16 eV.", "At a charge of +1, it has 1 O at 1.03 Å. At a charge of −1, it has 1 O at 1.00 Å, and one O atom has moved 1.3 Å towards it.", "In r²SCAN the lowest state at a charge of −1 came from the proton's own structure, and lies 0.51 eV below the best from the other starting structures. From +1 to that state the H stays bonded to O, and one Se–O bond lengthens from 1.85 to 2.35 Å.", "HSE06 often makes so wide a gap too narrow, by a few tenths of an eV or, in the widest, by over 2 eV, so levels may lie further from one edge or both than is given, and one just inside the true gap may be missed."]}, "run_times": {"this_property": ["Our DFT code, r²SCAN single point (10 atoms, 60 k-points): 7 s on 4 vCPUs (AMD EPYC).", "Our DFT code, HSE06 single point with band energies (10 atoms, 36 k-points, bands at 2 k-points): 23 s on 16 vCPUs (AMD EPYC).", "Our DFT code, r²SCAN single point with band energies (10 atoms, 144 k-points, bands at 4 k-points): 6 s on 4 vCPUs (AMD EPYC).", "Our DFT code, r²SCAN DFPT Γ-point phonons, permittivity and Born charges with their ground state (10 atoms, 60 k-points, further k-points of its own for the field's response): 18 s on 16 vCPUs (AMD EPYC).", "pydefect, finite-size charge corrections, 16 runs: 2 s each on 4 vCPUs, summing to 32 s.", "Its runs, timed or not, include those on the perfect crystal, and the semilocal search for the defect's structures."]}}